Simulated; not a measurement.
{"formula": "Cu2MgSiSe2S2", "space_group": "Fmm2", "property": "self-trapping of a carrier as a small polaron", "of": {"carrier": "hole"}, "method": {"name": "r²SCAN supercell at one k-point, searched from several distortions in PBEsol, with the carrier's self-interaction avoided by taking its energy from an orbital of the distorted, neutral cell and its forces from a run with a twentieth of it", "program": "VASP 6.6.1, with our DFT code for the permittivities", "known_error": "In 34 cases in oxides and halides, of which only three were free holes, it agreed with measurement on whether a carrier traps itself."}, "notes": ["A starting distortion around a single atom was calculated for Cu, Se and S, and for no other element.", "Only a few of the crystal's bonds and sites were distorted, so a trap elsewhere isn't ruled out.", "The remaining notes are on the crystal's structure and ground state.", "r²SCAN puts Cu's and Ag's filled d levels too high, so such a compound's gap is typically 0.6 to 1.1 eV too narrow, and can close."], "structure": {"cell": {"a": 7.811, "b": 7.832, "c": 10.548}, "sites": [["Cu", "8b", 0.25, 0.25, 0], ["Mg", "4a", 0, 0, 0.2234], ["Si", "4a", 0, 0, 0.7328], ["Se", "8c", 0, 0.2318, 0.864], ["S", "8d", 0.2214, 0, 0.6101]], "relaxed_in": "r²SCAN", "starting_structure": "a calculated one from the Open Quantum Materials Database"}, "values": {"trapping_energy_eV": 0.0}, "ground_state": {"method": "r²SCAN", "program": "our DFT code", "energy_above_hull_meV_per_atom": 25, "magnetic_order": "none"}, "notes_on_the_results": {"notes": ["The supercell has 48 atoms, and its images lie 10.2 Å apart. In that cell, at one mean-value k-point, away from Γ, VASP relaxed six starting distortions with PBEsol, in which none bound the hole, and then the likeliest of them with r²SCAN. In r²SCAN, at that k-point, the undistorted cell's highest filled orbital is 65% on Cu and 34% on Se, counting only what lies within spheres about the atoms.", "No self-trapped hole was found. From the likeliest starting structure it spread too far to count as localised in both functionals, even when the forces that it exerts on the atoms were artificially increased. So the trapping energy is given as 0. A large polaron, wider than the cell, isn't ruled out."]}, "run_times": {"this_property": ["Our DFT code, r²SCAN single point (8 atoms, 4×4×4 k-mesh): 8 s on 4 vCPUs (AMD EPYC).", "Our DFT code, r²SCAN DFPT Γ-point phonons, permittivity and Born charges with their ground state (8 atoms, 96 k-points, further k-points of its own for the field's response): 42 s on 16 vCPUs (AMD EPYC).", "pydefect, finite-size charge corrections: 3 s on 4 vCPUs (AMD EPYC)."]}}